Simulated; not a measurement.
{"formula": "AgGaO2", "space_group": "R-3m", "property": "surface energy and band edges", "of": {"face": "(1 1 -2 0)", "termination": "AgGaO2, with AgGaO2 at 1.49 Å beneath it as cut"}, "method": {"name": "r²SCAN on a slab, with HSE06 for the band edges that are marked so", "program": "dft", "known_error": "In our tests on ten faces, ionisation energies were on average 0.4 eV off in HSE06 and 0.8 in r²SCAN, and up to 1.1 and 1.7 too low (MgO), and seven faces' affinities 0.3 and 0.4 eV off on average, and up to 0.9 and 1.2; the surface energy is untested."}, "notes": ["The cut breaks 12.5 Ag–Ag (2.98 Å) and 12.5 Ga–O (1.99 Å) bonds per nm², for the two new faces together.", "The Ag–Ag pairs were taken for bonds by their distances alone. Here those atoms are at most weakly bonded to each other, so those pairs are better read as contacts.", "The slab is bare and stoichiometric. A learned potential (PET-OMat) chose its cut and starting positions, from which r²SCAN relaxed it, with its middle held. A reconstruction may have been missed.", "The remaining notes are on the crystal's structure and ground state.", "r²SCAN puts Cu's and Ag's filled d levels too high, so such a compound's gap is typically 0.8 to 1.5 eV too narrow, and can close."], "structure": {"cell": {"a": 2.984, "c": 18.626}, "sites": [["Ag", "3a", 0, 0, 0], ["Ga", "3b", 0, 0, 0.5], ["O", "6c", 0, 0, 0.1128]], "relaxed_in": "r²SCAN", "starting_structure": "a calculated one from the Open Quantum Materials Database", "slab": {"atoms": 44, "thickness_A": 16.4, "surface_cell": {"a": 5.17, "b": 6.44, "gamma": 74.5}}}, "values": {"surface_energy_J_per_m2": 1.12, "ionisation_energy_eV": 5.43, "electron_affinity_eV": 4.34, "ionisation_energy_hse06_eV": 5.98, "electron_affinity_hse06_eV": 3.96, "gap_at_face_eV": 1.1, "tensile_surface_stress_averaged_over_directions_N_per_m": 0.9, "outer_atoms_move_out_from_slab_middle_A": {"Ag": 0.01, "Ga": -0.21, "O": 0.04}}, "ground_state": {"method": "r²SCAN", "program": "dft", "energy_above_hull_meV_per_atom": 0, "magnetic_order": "none"}, "run_times": {"this_property": ["The learned potential PET-OMat, first guess at the structure, which DFT may not use (4 atoms): 12 s on 4 vCPUs (Intel Xeon).", "The learned potential PET-OMat, screening and relaxations of candidate slabs, 3 runs (at most 128 atoms): from 28 s (1 face) to 3.4 min (12 faces) on 16 vCPUs (AMD EPYC), summing to 5.5 min.", "r²SCAN relaxation in a fixed cell, 6 runs (cell with vacuum): from 24 s (24 atoms, 18 k-points, 3 steps) to 5.7 min (80 atoms, 9 k-points, 4 steps) on 16 vCPUs, summing to 10 min.", "r²SCAN single point, 7 runs: from 4 s (4 atoms, 272 k-points) to 32 s (28 atoms, 16 k-points, cell with vacuum) on 4 vCPUs, summing to 2.1 min.", "r²SCAN single point, 5 runs (cell with vacuum): from 22 s (36 atoms, 28 k-points) to 1.7 min (80 atoms, 12 k-points) on 16 vCPUs, summing to 4.1 min.", "r²SCAN single point with band energies, 3 runs (cell with vacuum): from 61 s (44 atoms, 16 k-points, bands at 29 k-points) to 6.2 min (80 atoms, 12 k-points, bands at 29 k-points) on 16 vCPUs, summing to 8.3 min.", "r²SCAN single point with band energies, 2 runs (4 atoms, bands at 1 k-point): 2 s (432 k-points) and 2 s (196 k-points) on 4 vCPUs (AMD EPYC).", "HSE06 single point, 4 runs: from 13 s (4 atoms, 432 k-points) to 63 min (56 atoms, 6 k-points, cell with vacuum) on 16 vCPUs, summing to 66 min.", "Together these used 25 vCPU-hours.", "These runs were for 3 cuts of its faces together."]}}